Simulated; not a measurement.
{"material": "amorphous Sc₀.₅Si₀.₅O₁.₀₇N₀.₄₆ on AlGaAs₂", "family": "amorphous insulators on silicon, germanium and other cubic channels", "design": {"channel": "AlGaAs2", "host": "Sc", "guest": "Si", "share": 0.5, "nitrogen": 0.3}, "what": "one cell of amorphous Sc₀.₅Si₀.₅O₁.₀₇N₀.₄₆", "formula": "Sc23N21O49Si23", "method": "Quenched from the melt with the learned potential PET-MAD, which also gave the vibrations, and relaxed with its cell in r²SCAN (our DFT code). The gap with vibrations is from one snapshot, so its difference from the gap at rest is noisy. A gap is at Γ. It passes over one filled level for every 20 anions, and up to as many empty ones that are spread over fewer than ten atoms. The optical permittivity is from r²SCAN in VASP.", "check_against_measurements": {"summary": "This method failed its check, against internal photoemission from one group on 12 channels and photoemission from seven groups on silicon. Between channels, a change in the insulator's conduction edge over the channel's valence edge was 0.68 eV off (root mean square), where 0.5 was allowed and predicting no change gives 0.70. A change of insulator was 0.69 eV off for electrons, against 0.64, and 0.87 for holes, against 0.92. Without silica, both were about twice as far off as predicting no change. Against internal photoemission, the conduction edges of insulators other than silica lay 0.5 eV too low on silicon, on average, and 0.5 eV too high on germanium. Barriers for holes were 0.7 eV too high on average, and Al₂O₃'s and HfO₂'s on silicon 0.9 to 2.3 eV too high. Nine of the alloy channels weren't compared, SiGe among them. The channel's gap, which the barrier for electrons subtracts, is unchecked, as are the density, the permittivity and the bonds.", "properties": {}}, "caveats": ["By our own rule, a cell is partly crystallised if its cations' strongest Bragg peak is over half a perfect crystal's. Glassy ones have 0.15 to 0.4 of it, and some lie between.", "The hybrid's gaps of these glasses can miss those of real films by about 2 eV either way. Silica's is 9.9 eV against a measured 8.9 (Afanas'ev and Stesmans, 2000)."], "quench_ps": 14.1, "partly_crystallised": false, "density_g_cm3": 3.042, "optical_permittivity_zz": 3.591, "gap_ev": {"r2scan": 3.747, "hse06": 4.818, "dielectric_dependent_pbe0": 5.853, "dielectric_dependent_pbe0_with_vibrations": 5.612}, "cations": {"Sc": {"anions_around": 5.87, "median_bond_angstrom": 2.167}, "Si": {"anions_around": 4.0, "median_bond_angstrom": 1.672}}, "largest_force_left_ev_angstrom": 0.027, "structure_from_learned_potential": {"lattice_angstrom": [[11.498, 0.0, 0.0], [0.0, 11.498, 0.0], [0.0, 0.0, 11.498]], "sites_fractional": [["N", 0.3112, 0.9061, 0.0735], ["O", 0.1536, 0.3902, 0.1465], ["O", 0.3838, 0.7554, 0.6051], ["N", 0.5857, 0.1576, 0.7379], ["Sc", 0.6646, 0.4968, 0.5267], ["Sc", 0.3162, 0.8996, 0.8524], ["Sc", 0.2191, 0.3038, 0.3033], ["Sc", 0.9234, 0.1637, 0.5796], ["N", 0.2183, 0.342, 0.9265], ["Si", 0.3539, 0.8927, 0.6021], ["O", 0.0494, 0.0718, 0.4834], ["Si", 0.2472, 0.0386, 0.0455], ["Si", 0.4632, 0.8976, 0.0749], ["O", 0.1509, 0.5731, 0.0302], ["Sc", 0.2067, 0.8066, 0.3709], ["Si", 0.9985, 0.8464, 0.9385], ["Sc", 0.3623, 0.4601, 0.6596], ["O", 0.405, 0.5228, 0.8214], ["O", 0.4928, 0.553, 0.5619], ["Sc", 0.7126, 0.9116, 0.1933], ["O", 0.548, 0.0143, 0.0996], ["Sc", 0.0126, 0.9823, 0.1836], ["O", 0.7264, 0.8105, 0.8289], ["Sc", 0.0754, 0.0733, 0.8612], ["O", 0.3051, 0.723, 0.8933], ["O", 0.5114, 0.716, 0.7944], ["Sc", 0.4206, 0.3663, 0.927], ["Si", 0.1478, 0.5469, 0.4688], ["O", 0.3544, 0.4677, 0.0592], ["O", 0.386, 0.7042, 0.3787], ["N", 0.7809, 0.6161, 0.4556], ["O", 0.9215, 0.96, 0.9025], ["O", 0.9308, 0.7328, 0.8808], ["Sc", 0.1947, 0.7503, 0.0385], ["O", 0.1889, 0.3937, 0.6814], ["O", 0.9473, 0.6089, 0.1975], ["N", 0.2569, 0.1586, 0.4064], ["O", 0.5854, 0.7667, 0.4691], ["O", 0.8449, 0.0128, 0.1461], ["Si", 0.9065, 0.735, 0.1509], ["Si", 0.7134, 0.7335, 0.5161], ["Si", 0.7351, 0.9711, 0.4771], ["O", 0.4812, 0.9065, 0.9294], ["Si", 0.6264, 0.2977, 0.0767], ["N", 0.6291, 0.437, 0.0184], ["O", 0.7855, 0.1093, 0.4788], ["O", 0.4366, 0.0431, 0.2977], ["N", 0.6636, 0.9617, 0.3496], ["Si", 0.2185, 0.4476, 0.028], ["O", 0.2778, 0.0604, 0.9049], ["Si", 0.3769, 0.0759, 0.4231], ["Sc", 0.8389, 0.1093, 0.0041], ["Si", 0.2241, 0.295, 0.7865], ["O", 0.7134, 0.0381, 0.9067], ["N", 0.5167, 0.8022, 0.1796], ["O", 0.2869, 0.1563, 0.1181], ["O", 0.4464, 0.9705, 0.6826], ["O", 0.6471, 0.3903, 0.7812], ["Si", 0.5414, 0.0691, 0.6306], ["Sc", 0.6298, 0.6043, 0.0851], ["O", 0.4811, 0.6489, 0.0119], ["Si", 0.7077, 0.4544, 0.8951], ["O", 0.0474, 0.5283, 0.5686], ["Sc", 0.0945, 0.2267, 0.0821], ["O", 0.3792, 0.3718, 0.2959], ["O", 0.1279, 0.8628, 0.8862], ["N", 0.8229, 0.2184, 0.7457], ["O", 0.0025, 0.308, 0.5518], ["Si", 0.7975, 0.7199, 0.9241], ["O", 0.1001, 0.65, 0.3796], ["N", 0.1005, 0.0472, 0.0445], ["N", 0.5819, 0.2838, 0.2212], ["Si", 0.3959, 0.6476, 0.5116], ["Sc", 0.0828, 0.9452, 0.5986], ["O", 0.5856, 0.3985, 0.4062], ["O", 0.6869, 0.3151, 0.5755], ["Sc", 0.5495, 0.0803, 0.9096], ["O", 0.987, 0.3959, 0.762], ["N", 0.0709, 0.173, 0.2554], ["O", 0.7493, 0.235, 0.0643], ["O", 0.3651, 0.3056, 0.7575], ["Sc", 0.9242, 0.7287, 0.4209], ["Sc", 0.1066, 0.5561, 0.2192], ["Si", 0.6474, 0.7004, 0.7771], ["Sc", 0.5041, 0.8714, 0.3555], ["Sc", 0.4083, 0.6548, 0.2025], ["Sc", 0.7916, 0.9913, 0.7645], ["N", 0.9774, 0.2135, 0.9347], ["N", 0.7103, 0.6054, 0.877], ["N", 0.4957, 0.129, 0.5033], ["Si", 0.1298, 0.0936, 0.365], ["Sc", 0.6348, 0.2207, 0.4242], ["O", 0.0758, 0.82, 0.4918], ["N", 0.5135, 0.2307, 0.0008], ["Si", 0.4231, 0.6487, 0.8833], ["N", 0.7786, 0.7323, 0.0698], ["N", 0.8122, 0.8479, 0.5146], ["O", 0.238, 0.9133, 0.6829], ["O", 0.6597, 0.9832, 0.6075], ["N", 0.3413, 0.9327, 0.4634], ["Sc", 0.4575, 0.1563, 0.1658], ["Si", 0.6848, 0.2652, 0.7119], ["O", 0.1505, 0.1829, 0.7495], ["O", 0.6846, 0.6706, 0.6474], ["O", 0.2343, 0.6957, 0.2041], ["Si", 0.05, 0.4045, 0.6381], ["O", 0.5376, 0.5341, 0.2271], ["O", 0.1424, 0.4451, 0.3691], ["Si", 0.9095, 0.3027, 0.8386], ["Si", 0.5154, 0.402, 0.2823], ["O", 0.1411, 0.9566, 0.3085], ["O", 0.9572, 0.0215, 0.6923], ["O", 0.8356, 0.4028, 0.909], ["O", 0.8772, 0.8141, 0.2673], ["N", 0.0176, 0.8103, 0.0819], ["N", 0.2769, 0.5628, 0.5325]]}, "structure_after_r2scan": {"lattice_angstrom": [[11.563, -0.14, -0.229], [-0.14, 11.254, 0.055], [-0.229, 0.055, 11.577]], "sites_fractional": [["N", 0.3069, 0.9087, 0.0741], ["O", 0.1587, 0.3902, 0.146], ["O", 0.3775, 0.744, 0.5969], ["N", 0.6003, 0.146, 0.7406], ["Sc", 0.6621, 0.4913, 0.5316], ["Sc", 0.3063, 0.9062, 0.852], ["Sc", 0.2235, 0.2978, 0.3031], ["Sc", 0.9364, 0.1601, 0.5864], ["N", 0.2222, 0.3462, 0.9289], ["Si", 0.3563, 0.8851, 0.5996], ["O", 0.0561, 0.0631, 0.493], ["Si", 0.2386, 0.0396, 0.0473], ["Si", 0.4569, 0.9026, 0.0768], ["O", 0.1376, 0.5718, 0.0236], ["Sc", 0.2076, 0.8012, 0.3744], ["Si", 0.994, 0.8498, 0.9385], ["Sc", 0.3636, 0.4542, 0.6603], ["O", 0.4061, 0.5267, 0.8196], ["O", 0.4927, 0.5462, 0.5633], ["Sc", 0.6958, 0.9327, 0.1868], ["O", 0.5456, 0.0212, 0.1055], ["Sc", 0.0098, 0.974, 0.1917], ["O", 0.7214, 0.8202, 0.825], ["Sc", 0.0679, 0.0786, 0.8629], ["O", 0.3046, 0.726, 0.8922], ["O", 0.5084, 0.7258, 0.7877], ["Sc", 0.4157, 0.3759, 0.9334], ["Si", 0.146, 0.5383, 0.4608], ["O", 0.3486, 0.489, 0.0627], ["O", 0.3886, 0.6943, 0.3725], ["N", 0.7785, 0.6097, 0.4598], ["O", 0.9171, 0.9658, 0.9059], ["O", 0.9216, 0.7358, 0.8808], ["Sc", 0.1899, 0.7483, 0.035], ["O", 0.1883, 0.4046, 0.6914], ["O", 0.9382, 0.5977, 0.1851], ["N", 0.2601, 0.1576, 0.4154], ["O", 0.5899, 0.7684, 0.4652], ["O", 0.8447, 0.0151, 0.1532], ["Si", 0.9069, 0.7326, 0.1493], ["Si", 0.717, 0.7317, 0.5141], ["Si", 0.7419, 0.9707, 0.4761], ["O", 0.4715, 0.9168, 0.9323], ["Si", 0.6288, 0.2994, 0.0746], ["N", 0.6314, 0.4406, 0.0144], ["O", 0.7967, 0.1101, 0.4829], ["O", 0.4357, 0.0513, 0.2997], ["N", 0.6631, 0.9739, 0.3495], ["Si", 0.2149, 0.4528, 0.0277], ["O", 0.2604, 0.0658, 0.907], ["Si", 0.3803, 0.0761, 0.4254], ["Sc", 0.8449, 0.1102, 0.0086], ["Si", 0.2213, 0.2976, 0.7912], ["O", 0.7132, 0.032, 0.9204], ["N", 0.5123, 0.8039, 0.1792], ["O", 0.2802, 0.1598, 0.1198], ["O", 0.4545, 0.9613, 0.6785], ["O", 0.6508, 0.3892, 0.7767], ["Si", 0.5497, 0.0611, 0.6296], ["Sc", 0.6318, 0.6086, 0.0861], ["O", 0.4887, 0.656, 0.0052], ["Si", 0.7076, 0.4583, 0.8929], ["O", 0.0504, 0.5342, 0.5628], ["Sc", 0.0948, 0.2244, 0.0895], ["O", 0.3936, 0.3397, 0.2705], ["O", 0.1194, 0.8652, 0.8806], ["N", 0.8281, 0.2179, 0.7523], ["O", 0.0075, 0.3116, 0.556], ["Si", 0.7901, 0.7286, 0.9234], ["O", 0.0992, 0.6446, 0.3713], ["N", 0.0925, 0.0435, 0.0491], ["N", 0.603, 0.2844, 0.2202], ["Si", 0.3956, 0.637, 0.5043], ["Sc", 0.0771, 0.9298, 0.6096], ["O", 0.5811, 0.3911, 0.4087], ["O", 0.692, 0.3091, 0.576], ["Sc", 0.5554, 0.0853, 0.9169], ["O", 0.9838, 0.4089, 0.7607], ["N", 0.0738, 0.1697, 0.2628], ["O", 0.7442, 0.2336, 0.0479], ["O", 0.3614, 0.3018, 0.7652], ["Sc", 0.9277, 0.7212, 0.4257], ["Sc", 0.0987, 0.5525, 0.2124], ["Si", 0.6428, 0.7066, 0.771], ["Sc", 0.5031, 0.8716, 0.355], ["Sc", 0.4049, 0.647, 0.193], ["Sc", 0.7829, 0.009, 0.7691], ["N", 0.9812, 0.2235, 0.94], ["N", 0.7042, 0.6107, 0.8729], ["N", 0.5018, 0.1279, 0.5059], ["Si", 0.1314, 0.0894, 0.3755], ["Sc", 0.642, 0.2107, 0.4212], ["O", 0.0829, 0.8082, 0.4981], ["N", 0.506, 0.2362, 0.0051], ["Si", 0.4241, 0.657, 0.8787], ["N", 0.7761, 0.7414, 0.0688], ["N", 0.8189, 0.8461, 0.509], ["O", 0.2437, 0.9086, 0.6783], ["O", 0.6677, 0.9798, 0.6044], ["N", 0.347, 0.9277, 0.4608], ["Sc", 0.4506, 0.1719, 0.1711], ["Si", 0.6919, 0.2636, 0.712], ["O", 0.1381, 0.1897, 0.7478], ["O", 0.6834, 0.6739, 0.6456], ["O", 0.2325, 0.6905, 0.1987], ["Si", 0.051, 0.4131, 0.6424], ["O", 0.5389, 0.5309, 0.2244], ["O", 0.1363, 0.4355, 0.3624], ["Si", 0.9121, 0.313, 0.8425], ["Si", 0.5262, 0.395, 0.2778], ["O", 0.1412, 0.952, 0.3172], ["O", 0.9568, 0.0166, 0.6985], ["O", 0.8372, 0.4126, 0.9081], ["O", 0.9025, 0.809, 0.2696], ["N", 0.0177, 0.8079, 0.0796], ["N", 0.2791, 0.5454, 0.5208]]}, "run_times": ["r²SCAN and HSE06 on the channel's crystal in our DFT code (8 atoms): 41 s on 16 vCPUs (AMD EPYC).", "melt, quench and vibrations of the glass with PET-MAD, 6 runs (116 atoms): 2,148 to 4,333 s each on 4 vCPUs (AMD EPYC).", "r²SCAN relaxation of the glass in our DFT code, 6 runs (116 atoms): 137 to 401 s each on 16 vCPUs (AMD EPYC, Intel Xeon).", "levels of the glass in our DFT code, once with HSE06 and twice with dielectric-dependent PBE0, 6 runs (116 atoms): 233 to 393 s each on 16 vCPUs (AMD EPYC, Intel Xeon).", "melt and quench of the insulator on the channel with PET-MAD, 10 runs (245 atoms): 622 to 1,292 s each on 16 vCPUs (AMD EPYC, Intel Xeon).", "r²SCAN relaxation of the stack in our DFT code, 10 runs (245 atoms): 180 to 632 s each on 16 vCPUs (AMD EPYC, Intel Xeon)."]}